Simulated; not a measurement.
{"formula": "Cs3U3SnS8", "space_group": "R-3m", "property": "relaxed structure and formation energy", "method": {"name": "r²SCAN+rVV10", "program": "dft", "known_error": "On compounds of Pa to Cm in our tests, with or without rVV10, it missed over 50 measured formation enthalpies by 0.07 to 0.08 eV per atom and 147 volumes by 2.2% on average. Its competing phases and elements may have used any of our builds. Put on one zero, their energies agreed within 0.13 meV per atom in nine of ten, but about one magnetic run in fifty ended in another state."}, "notes": ["A learned potential took the relaxation's first steps, and DFT finished it. No distortion of lower symmetry was looked for, except any that an order of spins or orbitals brings, so the crystal may be unstable against one.", "The values with spin–orbit coupling rest on a further run, with no atom moved and the spins started along c. All the others leave it out. With Pa to Cm we haven't tested the coupling's effect on the formation energy against measurement, and it can differ much between functionals and between programs.", "The hull is built from a list of measured and predicted phases of these elements, in the same method. Most of those were relaxed by a learned potential and then loosely by DFT, which in a few left the potential's cell as it was.", "In our tests the cohesive energies of Th to Cm missed by up to 1 eV per atom.", "The states at the Fermi level are averaged over about 0.1 eV.", "A label such as S1 counts that element's sites, in the structure's order.", "The formation energy is relative to bcc Cs, α-U, grey Sn and orthorhombic S₈.", "Our list of phases has no other structure of this formula, so none was compared.", "A partly filled 5f shell has several states in r²SCAN, and a calculation can end in one that is up to 0.1 eV per atom above the lowest, with another gap and another ranking of the magnetic orders.", "The moments on uranium are the spins alone, without the orbital moment, which opposes the spin and is usually as large or larger. The real moments on uranium, and their order, may be quite different, or they may vanish.", "Uranium has no stable isotope, so this crystal is radioactive.", "r²SCAN puts the filled 5f levels of uranium too high and the empty ones too low, which can close a gap, and then makes its magnetic order unreliable.", "r²SCAN+rVV10 can give a metal moments that are too large, or that the real one lacks, and can choose the wrong order."], "caution": "Some of these results are doubtful; see the notes after them.", "values": {"formation_energy_eV_per_atom": -1.596, "energy_above_hull_meV_per_atom": 24, "cohesive_energy_eV_per_atom": 4.83, "band_gap_eV": 0.0, "states_at_fermi_level_per_eV_per_atom": 0.27, "unenhanced_sommerfeld_coefficient_mJ_per_K2_per_mol_of_atoms": 0.63, "density_g_per_cm3": 5.25, "volume_Å3_per_atom": 31.36, "magnetic_order": "ferromagnetic", "kind_of_order_is_decided_in_this_method": false, "net_moment_μB_per_formula_unit": 7.0, "formation_energy_with_spin_orbit_eV_per_atom": -1.591, "band_gap_with_spin_orbit_eV": 0.0, "states_at_fermi_level_with_spin_orbit_per_eV_per_atom": 0.29, "dimensions_of_bonding": 3, "is_polar": false, "nearest_neighbours_Å": {"U–S": 2.73, "Sn–S": 2.88, "Cs–S": 3.48}, "neighbours": {"Cs": "6 S (2 at 3.48 and 4 at 3.53 Å)", "U": "6 S (4 at 2.73 and 2 at 2.79 Å) [US₆ octahedron, angles 83 to 97°]", "Sn": "6 S at 2.88 Å [SnS₆ octahedron, angles 83 to 97°]", "S1": "3 U at 2.79 Å and 3 Cs at 3.48 Å", "S2": "2 U at 2.73 Å, 1 Sn at 2.88 Å and 2 Cs at 3.53 Å"}, "lowest_mixture_of_other_formulas": [{"formula": "Cs2U2S5", "space_group": "Cmce", "share_of_atoms": 0.9, "formation_energy_eV_per_atom": -1.762, "structure_is_from": "Alexandria"}, {"formula": "SnS", "space_group": "Pnma", "share_of_atoms": 0.067, "formation_energy_eV_per_atom": -0.522, "structure_is_from": "the Materials Project"}, {"formula": "Sn", "share_of_atoms": 0.033}], "energy_above_that_mixture_meV_per_atom": 24}, "structure": {"cell": {"a": 8.244, "c": 23.975}, "sites": [["Cs", "9d", 0.5, 0, 0.5], ["U", "9e", 0.5, 0, 0], ["Sn", "3a", 0, 0, 0], ["S", "6c", 0, 0, 0.2727], ["S", "18h", 0.1586, 0.8414, 0.6066]], "relaxed_in": "r²SCAN+rVV10", "before_relaxation": {"source": "a calculated one from the Alexandria database", "space_group": "R-3m", "cell": {"a": 8.268, "c": 24.219}, "sites": [["Cs", "9d", 0.5, 0, 0.5], ["U", "9e", 0.5, 0, 0], ["Sn", "3a", 0, 0, 0], ["S", "6c", 0, 0, 0.2735], ["S", "18h", 0.1578, 0.8422, 0.6074]]}}, "notes_on_the_results": {"notes": ["Through its 6 S, U shares edges with 4 U and 2 Sn. Through its 6 S, Sn shares edges with 6 U. That count leaves out Cs.", "The magnetic order is undecided, since the lowest states are too close to rank with confidence."]}, "run_times": {"relaxation_and_ground_state": ["The learned potential PET-OMat, first guess at the structure, which DFT may not use (15 atoms): 8 s on 4 vCPUs (AMD EPYC).", "r²SCAN+rVV10 single point, 2 runs (15 atoms): 30 s (100 k-points, light settings) and 43 s (25 k-points, spin-polarised) on 4 vCPUs (Intel Xeon).", "r²SCAN+rVV10 single point, 10 runs (spin-polarised): from 8 s (15 atoms, 100 k-points, light settings) to 3.8 min (60 atoms, 64 k-points, light settings) on 16 vCPUs, summing to 11 min.", "r²SCAN+rVV10 relaxation (15 atoms, 108 k-points, spin-polarised, 5 steps): 3.0 min on 16 vCPUs (Intel Xeon).", "r²SCAN+rVV10 single point with band energies, 3 runs (15 atoms, 6×6×6 k-mesh, spin-polarised): from 16 s (bands at 17 k-points) to 22 s (bands at 65 k-points) on 16 vCPUs (AMD EPYC), summing to 55 s.", "r²SCAN+rVV10 single point with density of states (15 atoms, 50 k-points, 400-point k-mesh for the density of states, spin-polarised): 40 s on 16 vCPUs (Intel Xeon).", "r²SCAN+rVV10+SOC single point with density of states (15 atoms, 50 k-points, 400-point k-mesh for the density of states): 33 s on 16 vCPUs (AMD EPYC).", "Together these used 4.3 vCPU-hours."]}}